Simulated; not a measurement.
{"formula": "NiPt", "space_group": "P2/m", "property": "magnetic ground state among collinear orders", "method": {"name": "r²SCAN", "program": "dft", "known_error": "On metals of V to Ni other than oxides and halides in our tests, it told rightly whether a magnet has a net moment or is an antiferromagnet in 82 of 96, made strong magnets' net moments 14% too large on average, and gave moments to 13 of 22 that have no magnetic order. Its competing phases and elements may have used any of our builds. Put on one zero, their energies agreed within 0.13 meV per atom in nine of ten, but about one magnetic run in fifty ended in another state."}, "notes": ["The moments are spins alone, and a site's is that within a sphere whose radius is about 0.4 of its atom's shortest bond.", "A label such as Ni1 counts that element's sites, in the structure's order.", "The values with spin–orbit coupling rest on a further run, with no atom moved and the spins started along c. All the others leave it out.", "Plain r²SCAN's moments in the antiferromagnetic metals that we tested were about right where the measured ones are large, but 1 to 2 μB too high where those are about 2 μB or less. Plain r²SCAN also gives moments, small or large, to many metals that have no magnetic order."], "caution": "Some of these results are doubtful; see the notes after them.", "values": {"magnetic_order": "antiferromagnetic", "kind_of_order_is_decided_in_this_method": true, "net_moment_μB_per_formula_unit": 0.0, "site_moments_μB": {"Ni1": [1.07, -1.07], "Ni2": [1.12, -1.12], "Ni3": [1.08, -1.08], "Ni4": [0.76, -0.76], "Pt1": [0.18, -0.18], "Pt2": [0.19, -0.19]}, "with_spin_orbit": {"sizes_of_spin_moments_μB": {"Ni": {"from": 0.69, "to": 1.09}, "Pt": 0.15}}, "without_it_on_the_same_k_points": {"sizes_of_spin_moments_μB": {"Ni": {"from": 0.7, "to": 1.12}, "Pt": 0.16}}, "list_of_orders": [{"order": "the ground state's order (spins opposed in none of the Ni3–Ni3 pairs at 2.51 Å, none of the Ni1–Ni2 pairs at 2.69 Å and all of the Ni4–Ni4 pairs at 2.75 Å)", "energy_meV_per_magnetic_atom": -5.0}, {"order": "spins opposed in none of the Ni3–Ni3 pairs at 2.51 Å, none of the Ni1–Ni2 pairs at 2.69 Å and half of the Ni4–Ni4 pairs at 2.75 Å", "energy_meV_per_magnetic_atom": -1.6}, {"order": "parallel spins", "energy_meV_per_magnetic_atom": 0}, {"order": "spins opposed in all of the Ni3–Ni3 pairs at 2.51 Å, all of the Ni1–Ni2 pairs at 2.69 Å and all of the Ni4–Ni4 pairs at 2.75 Å", "energy_meV_per_magnetic_atom": 64}]}, "measured": ["Measured on NiPt (disordered, Fm-3m): saturation moment per atom 0.25 μB (disordered, vibrating sample magnetometer)."], "structure": {"cell": {"a": 4.618, "b": 5.378, "c": 6.446, "beta": 90.69}, "sites": [["Ni", "1a", 0, 0, 0], ["Ni", "1b", 0, 0.5, 0], ["Ni", "2j", 0.5, 0.2332, 0], ["Ni", "2m", 0.3307, 0, 0.6777], ["Pt", "2n", 0.3316, 0.5, 0.6865], ["Pt", "4o", 0.1705, 0.2446, 0.3189]], "relaxed_in": "r²SCAN", "starting_structure": "a calculated one from the Alexandria database"}, "ground_state": {"method": "r²SCAN", "program": "dft", "energy_above_hull_meV_per_atom": 30}, "notes_on_the_results": {"notes": ["By their coarse meshes of k-points, the list's energies can be several meV off.", "The crystal lies 30 meV per atom above another structure of this formula, one from the Materials Project in space group P4/mmm.", "Spins are parallel out to 2.72 Å, and opposed in all of the Ni4–Ni4 pairs at 2.79 Å and in none of the Ni3–Ni3 pairs at 2.87 Å. The spins form (001) layers 2.1 to 2.3 Å apart, three up and three down.", "This is the lowest state found from 34 collinear starts. The list's distances and energies, per Ni, are from rougher runs with fewer k-points, on the structure relaxed from parallel spins. With the two compared states relaxed and with the full k-points, this state lies 8.6 meV per Ni below parallel spins. The list leaves out further states, from +25 up."]}}